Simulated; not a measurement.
{"formula": "Ca6Cr2N6H", "space_group": "R-3", "property": "a calculation that gave no result", "of": {"calculation": "an absorption spectrum", "settings": {"gap": "HSE06", "wavelength": 589, "thickness": 500}}, "method": {"name": "an absorption spectrum, for the crystal as relaxed in r²SCAN", "program": "dft"}, "notes": ["The remaining notes are on the crystal's structure and ground state.", "r²SCAN can choose the wrong magnetic order, or give one to a crystal that really has none."], "caution": "The crystal's structure or ground state is in some doubt; see the notes after the results.", "structure": {"cell": {"a": 8.964, "c": 9.18}, "sites": [["Ca", "18f", 0.0541, 0.2688, 0.1586], ["Cr", "6c", 0, 0, 0.3762], ["N", "18f", 0.0444, 0.2104, 0.6813], ["H", "3a", 0, 0, 0]], "relaxed_in": "r²SCAN", "starting_structure": "a calculated one from the Materials Project"}, "ground_state": {"method": "r²SCAN", "program": "dft", "energy_above_hull_meV_per_atom": 0, "magnetic_order": "antiferromagnetic", "kind_of_order_is_decided_in_this_method": false}, "notes_on_the_results": {"notes": ["It was stopped before it finished.", "The remaining notes are on the crystal's structure and ground state.", "The magnetic order is undecided, since the states that were compared may fill their orbitals differently.", "In its magnetic order, a distortion shifts atoms by up to 0.04 Å, which is averaged out in the structure that is given.", "Calculated moments can open a gap as narrow as this crystal's in one that is really a metal, as r²SCAN's do in TaSe₂, though a real gap may also be wider."]}, "run_times": {"this_calculation": ["r²SCAN single point with independent-particle optics, out of memory (60 atoms, 256 k-points, 340 empty bands, spin-polarised): 12 s on 16 vCPUs (AMD EPYC).", "r²SCAN single point with independent-particle optics (60 atoms, 256 k-points, 1 k-point for the optics, 229 empty bands, spin-polarised): 19 min on 32 vCPUs (Intel Xeon).", "Together these used 10 vCPU-hours."]}}